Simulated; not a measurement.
{"formula": "CsNaTe", "space_group": "P4/nmm", "property": "point defect", "of": {"defect": "Sb on Te's site"}, "method": {"name": "HSE06 supercell at one k-point, with the atoms held where r²SCAN+rVV10 left them after a search in PBEsol, and corrected for its size", "program": "VASP 6.6.1, with our DFT code for the band gap and the permittivities, and pydefect 0.10.1 for the correction"}, "notes": ["Charges from +3 to −1 were calculated, in a supercell of 48 atoms whose images lie 13.6 Å apart. There, at one mean-value k-point, away from Γ, VASP relaxed 19 defect structures with PBEsol, and then, with r²SCAN+rVV10, the best at each charge that the defect held. A relaxation stops, often at its first step in the second functional, once it is predicted to gain under 4 meV more in the first or 8 meV in the second, and that gain is counted. One that runs out of steps may have up to 50 meV left. The size correction (after Kumagai and Oba) uses a static permittivity of 7.3 to 7.6 by axis.", "Each charge's spin was chosen at a k-point that splits degenerate levels, and in PBEsol unless another came close there, so a higher one may be the true one. Only the nearest neighbours are listed, so longer bonds may be left out.", "The remaining notes are on the crystal's structure and ground state.", "The gap in r²SCAN+rVV10 is typically 20 to 30% too narrow, by our tests.", "With spin–orbit coupling a gap in r²SCAN+rVV10 is usually too narrow, so it needn't be nearer the real one than the gap without."], "caution": "Some of these results are doubtful; see the notes after them.", "values": {"host_band_gap_eV": 2.9, "stable_charges": [2, 1, 0, -1], "transition_levels": [{"charges": "+2/+1", "above_valence_band_eV": 0.02, "below_conduction_band_eV": 2.87}, {"charges": "+1/0", "above_valence_band_eV": 0.42, "below_conduction_band_eV": 2.48}, {"charges": "0/-1", "above_valence_band_eV": 1.42, "below_conduction_band_eV": 1.47}]}, "structure": {"origin_choice": 2, "cell": {"a": 5.278, "c": 8.508}, "sites": [["Cs", "2c", 0.25, 0.25, 0.3449], ["Na", "2a", 0.75, 0.25, 0], ["Te", "2c", 0.25, 0.25, 0.7998]], "relaxed_in": "r²SCAN+rVV10", "starting_structure": "a calculated one from the Materials Project"}, "ground_state": {"method": "r²SCAN+rVV10", "program": "our DFT code", "energy_above_hull_meV_per_atom": 0, "magnetic_order": "none"}, "notes_on_the_results": {"notes": ["VASP then ran HSE06 on four of the defect's structures and on the perfect cell, with the atoms held. Those are the states that were stable in r²SCAN or might become so, and the hybrid hasn't tested any other charge. The valence-band top is the perfect cell's highest level, moved by r²SCAN's step from its k-point to the true top, and the gap of 2.9 eV is HSE06's by our DFT code. These values leave out spin–orbit coupling, which narrows the ground state's gap by 0.25 eV.", "As the Fermi level rises through the gap, the defect's charge goes from +2 to +1, then 0, then −1. (+2/+1) lies 0.02 eV above the valence-band top and 2.87 eV below the conduction-band bottom. (+1/0) lies 0.42 eV above the valence-band top and 2.48 eV below the conduction-band bottom. (0/−1) lies 1.42 eV above the valence-band top and 1.47 eV below the conduction-band bottom.", "Counting from the valence-band top, the study from r²SCAN+rVV10's energies, in the same gap, has (+1/0) at 0.48 eV; (0/−1) at 1.46 eV.", "At a charge of −1, it has 4 Na at 3.10 Å and 5 Cs at 3.77 to 3.86 Å, where Te had 4 Na at 3.14 Å and 5 Cs at 3.87 to 3.93 Å. At a charge of 0, with one unpaired electron and 79% of the atoms' spin on one Sb, it has 4 Na at 3.20 Å and 5 Cs at 3.89 to 3.97 Å, where Te had 4 Na at 3.14 Å and 5 Cs at 3.87 to 3.93 Å. At a charge of +1, with two unpaired electrons and 75% of the atoms' spin on one Sb, it has 4 Na at 3.22 Å and 5 Cs at 4.06 to 4.12 Å, where Te had 4 Na at 3.14 Å and 5 Cs at 3.87 to 3.93 Å. At a charge of +2, with one unpaired electron and 76% of the atoms' spin on one Sb, it has 1 Te at 2.90 Å, 4 Na at 3.00 to 3.41 Å and 1 Cs at 3.85 Å, where Te had 4 Na at 3.14 Å and 5 Cs at 3.87 to 3.93 Å (of which 4 Cs are now 4.47 to 5.00 Å away), and lies 1.1 Å off the site, and one Te atom has moved 1.1 Å towards the defect's site.", "That near the valence-band top, and at so high a charge, (+2/+1) may not lie in the gap at all, given the error of the correction for the cell's size.", "HSE06 often makes so wide a gap too narrow, by a few tenths of an eV or, in the widest, by over 2 eV, so levels may lie further from one edge or both than is given, and one just inside the true gap may be missed.", "The remaining notes are on the crystal's structure and ground state.", "Learned potentials relaxed some other structures of this formula and put them higher, and DFT didn't calculate them, so one may still be lower."], "on_the_method": {"known_error": "Only two deep acceptors' levels were checked, which were 0.06 and 0.13 eV deeper than measured."}}, "run_times": {"this_property": ["Our DFT code, r²SCAN single point, 2 runs (6 atoms): 7 s (36 k-points) and 8 s (150 k-points) on 4 vCPUs (AMD EPYC).", "Our DFT code, r²SCAN single point with band energies, 2 runs (6 atoms, 36 k-points): 8 s (bands at 12 k-points) and 12 s (bands at 46 k-points) on 4 vCPUs (AMD EPYC).", "Our DFT code, HSE06 single point with band energies (6 atoms, 75 k-points, bands at 2 k-points): 43 s on 16 vCPUs (Intel Xeon).", "Our DFT code, r²SCAN single point with band energies (6 atoms, 72 k-points, bands at 4 k-points): 13 s on 4 vCPUs (Intel Xeon).", "Our DFT code, r²SCAN DFPT Γ-point phonons, permittivity and Born charges with their ground state (6 atoms, 64 k-points, further k-points of its own for the field's response): 15 s on 16 vCPUs (AMD EPYC).", "pydefect, finite-size charge corrections, 24 runs: 2 to 4 s each on 4 vCPUs, summing to 65 s.", "Its runs, timed or not, include those on the perfect crystal, and the semilocal search for the defect's structures."]}}